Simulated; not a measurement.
{"formula": "Co5AlO8", "space_group": "R-3m", "property": "magnetic ordering temperature, exchange couplings and magnons", "method": {"name": "r²SCAN+U (U = 2.3 eV on Co) fit to collinear orders' energies, with a classical Monte Carlo", "program": "The DFT code and UppASD 6.0.2", "known_error": "On oxides and fluorides with a U it was mostly too low, and came within a quarter of the measured ordering temperature for 7 of 9 in our first test but only 1 of 11 in a second, where it gave 0.1 to 2 times the measured one, and it was far too high for a ferromagnetic iodide."}, "notes": ["The couplings are from the energies of collinear orders, with the relaxed crystal held. 13 runs were made, in cells of up to 28 atoms. The k-meshes have 32 to 64 points.", "The magnons are from linear spin-wave theory without anisotropy.", "The Curie–Weiss temperature is much rougher than an ordering temperature, and can have the wrong sign where couplings compete.", "A coupling's neighbours are the number of such pairs that an atom of its first site has, on average.", "With the same couplings, quantum spins S would have mean-field and Curie–Weiss temperatures (S + 1)/S times as large as these classical ones.", "With a U the couplings and magnons may still be too strong. Classical spins order too low, which can hide that in the temperature.", "An element's sites are numbered as they come in the structure.", "The remaining notes are on the crystal's structure and ground state.", "In our tests on oxides, the gap in r²SCAN with a U missed measured ones by 0.5 eV on average, and was about as often too wide as too narrow.", "r²SCAN+U can choose the wrong magnetic order, or give one to a crystal that really has none."], "caution": "Some of these results are doubtful; see the notes after them.", "values": {"neel_temperature_K": 41, "mean_field_temperature_K": 65, "curie_weiss_temperature_K": -65, "model_keeps_the_order": true, "magnon_bandwidth_meV": 16, "fastest_magnon_speed_km_per_s": 5.5, "mean_spins_with_what_they_induce_μB": {"Co1": 3.0}, "chief_couplings": [{"pair": "Co1–Co1", "distance_Å": 3.45, "neighbours": 1, "spins": "parallel", "J_meV": -5.12}, {"pair": "Co1–Co1", "distance_Å": 3.52, "neighbours": 3, "spins": "opposed", "J_meV": -4.12}, {"pair": "Co1–Co1", "distance_Å": 5.7, "neighbours": 6, "spins": "opposed", "J_meV": -0.74}, {"pair": "Co1–Co1", "distance_Å": 5.74, "neighbours": 6, "spins": "parallel", "J_meV": -0.73}, {"pair": "Co1–Co1", "distance_Å": 6.69, "neighbours": 6, "spins": "parallel", "J_meV": 1.59}]}, "measured": ["Measured on Co2.5Al0.5O4 (alloy, spinel, Fd-3m): Curie-Weiss temperature -40 K.", "Measured on Co2.5Al0.5O4 (alloy, spinel, Fd-3m): Néel temperature 38 K."], "structure": {"cell": {"a": 5.738, "c": 13.932}, "sites": [["Co", "6c", 0, 0, 0.3763], ["Co", "9d", 0.5, 0, 0.5], ["Al", "3a", 0, 0, 0], ["O", "6c", 0, 0, 0.2363], ["O", "18h", 0.1473, 0.8527, 0.0868]], "relaxed_in": "r²SCAN+U (U = 2.3 eV on Co)", "starting_structure": "a guess, made by putting other elements into another crystal's structure, and relaxing or resizing it with learned potentials"}, "ground_state": {"method": "r²SCAN+U", "program": "dft", "energy_above_hull_meV_per_atom": 0, "magnetic_order": "antiferromagnetic"}, "notes_on_the_results": {"notes": ["They are fitted to E = −Σ J e·e over pairs of unit vectors, so a positive J favours parallel spins. There are 6 couplings, out to 6.7 Å, which take in those of longer bonds. Of the couplings, 1 is too small to tell from none, and taken as none. The fit misses the energies by 0.44 meV per spin, where those energies span 17 meV per spin. So large a misfit could hide weak couplings that matter, so the results are rough.", "All of one atom's couplings add up to: Co1 +16.8 meV. In such a sum each counts as positive where it favours this order. In the model, parallel spins lie 17 meV per spin above this order, with the structure held.", "In the model this order is stable against every small turn, so no spiral, canting or other order lies lower.", "Couplings that oppose this order cancel 36% of those that favour it. The Monte Carlo's figure is sensitive to errors in that share."]}, "run_times": {"this_property": ["r²SCAN+U single point, 10 runs (spin-polarised): from 16 s (14 atoms, 4×4×4 k-mesh) to 2.1 min (28 atoms, 32 k-points) on 4 vCPUs (AMD EPYC), summing to 8.3 min.", "r²SCAN+U single point, 3 runs (28 atoms, 36 k-points, spin-polarised): 10 to 22 s each on 16 vCPUs (AMD EPYC), summing to 48 s.", "UppASD, classical Heisenberg Monte Carlo temperature scan with the model's ground state and spin waves (4 spins and 44 couplings per cell, supercells of some thousands of spins): 18 s on 16 vCPUs (Intel Xeon).", "Together these used 51 vCPU-minutes."]}}